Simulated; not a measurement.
{"formula": "Sb2Se3", "space_group": "Pnma", "property": "the elastic constants, and the bulk, shear and Young's moduli, in a hybrid", "method": {"name": "small strains in a hybrid, starting from the crystal as relaxed in r²SCAN0", "program": "dft", "run_in": "r²SCAN0", "as_run": ["The DFT code strained the relaxed crystal in r²SCAN0. Its stresses are corrected for a coarse k-mesh by runs of r²SCAN."], "by_quantity": ["bulk modulus: r²SCAN0, Hill's mean"], "in_general": "The crystal is strained slightly along each independent direction, in the hybrid that relaxed it and its own magnetic order. Each cell's atoms are relaxed on a coarse k-mesh, and r²SCAN's change of stress on a fine one corrects for that, except in a magnetic or correlated insulator, or where a strain nearly closes r²SCAN's gap. The moduli are Hill's means at 0 K. The DFT code relaxes the crystal and each strained cell's atoms, and gives the stresses. Our own scripts combine them and fit the constants."}, "notes": ["The DFT code strained the relaxed crystal in r²SCAN0. Its stresses are corrected for a coarse k-mesh by runs of r²SCAN."], "caution": "Some of these results are doubtful; see the notes after them.", "values": {"bulk_modulus_in_GPa": 18, "shear_modulus_in_GPa": 11, "Young's_modulus_in_GPa": 27}, "structure": {"cell": {"a": 12.423, "b": 3.96, "c": 11.995}, "sites": [["Sb", "4c", 0.0425, 0.25, 0.1728], ["Sb", "4c", 0.3628, 0.25, 0.9638], ["Se", "4c", 0.0507, 0.25, 0.6217], ["Se", "4c", 0.2028, 0.25, 0.3124], ["Se", "4c", 0.3707, 0.25, 0.5585]], "relaxed_in": "r²SCAN0", "starting_structure": "a measured one from the Crystallography Open Database"}, "notes_on_the_results": {"notes": ["Elastic constants in GPa (atoms relaxed under strains of about 1%, x along a and y in the plane of a and b): C₁₁ = 17.7, C₁₂ = 9.8, C₁₃ = 9.0, C₂₂ = 81.5, C₂₃ = 15.5, C₃₃ = 25.3, C₄₄ = 19.4, C₅₅ = 9.1, C₆₆ = 5.3.", "A polycrystal, by Hill's mean: bulk modulus 18.0 GPa, shear modulus 10.7 GPa, Young's modulus 26.9 GPa, Poisson's ratio 0.25. The crystal is so anisotropic that the mean is only a rough guide, since Reuss's and Voigt's bounds put the bulk modulus between 14.6 and 21.5 GPa and the shear modulus between 8.7 and 12.8 GPa.", "Held at the hybrid's lattice and not its own, and with its atoms relaxed, r²SCAN gives a bulk modulus of 17.4 GPa and a shear modulus of 10.0 GPa."]}, "run_times": {"this_calculation": ["r²SCAN relaxation in a fixed cell for the elastic constants, 7 runs (20 atoms, 32 k-points): from 68 s (7 steps) to 1.7 min (8 steps) on 16 vCPUs (AMD EPYC), summing to 9.7 min.", "r²SCAN0 relaxation in a fixed cell for the elastic constants, 6 runs (20 atoms, 6 k-points): from 7.9 min (6 steps) to 11 min (7 steps) on 16 vCPUs (AMD EPYC), summing to 60 min.", "r²SCAN single point for the elastic constants, 12 runs (20 atoms): from 8 s (6 k-points) to 28 s (32 k-points) on 4 vCPUs (AMD EPYC), summing to 3.5 min.", "Together these used 19 vCPU-hours."]}}